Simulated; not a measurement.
{"formula": "TaMo6", "space_group": "R-3", "property": "Bader charges", "method": {"name": "r²SCAN, with Bader's analysis of the density", "program": "our DFT code", "known_error": "In our tests on over 100 crystals, our DFT code's and VASP's mean charges of an element differed by 0.01 e in the median, and by about 0.3 e at most, in perchlorates, where our DFT code's match a calculation with all the electrons."}, "notes": ["A Bader charge is not an oxidation state: in a salt it's usually smaller, and in an alloy it also counts how the atoms share the space.", "Our own script averages the atoms' charges, and gives any maximum of the density on a bond between two like atoms of a non-metal or metalloid to those atoms.", "Electrons between the atoms, as in an electride, count as an atom's unless the density has a maximum there.", "The values leave out spin–orbit coupling."], "caution": "The crystal's structure or ground state is in some doubt; see the notes after the results.", "values": {"mean_charges_e": {"Ta": 0.48, "Mo": -0.08}, "mean_basin_volumes_Å3": {"Ta": 15.2, "Mo": 16.0}}, "structure": {"cell": {"a": 11.837, "c": 2.757}, "sites": [["Ta", "3a", 0, 0, 0], ["Mo", "18f", 0.0478, 0.2396, 0.665]], "relaxed_in": "r²SCAN", "starting_structure": "a calculated one from the Alexandria database"}, "ground_state": {"method": "r²SCAN", "program": "our DFT code", "energy_above_hull_meV_per_atom": 22, "magnetic_order": "none"}, "notes_on_the_results": {"notes": ["The remaining notes are on the crystal's structure and ground state.", "Another structure of this formula, one from Alexandria in space group I4/mmm, lies 21 meV per atom below the crystal."]}, "run_times": {"this_property": ["Our DFT code, r²SCAN single point with Bader charges (7 atoms, 1,000 k-points): 36 s on 4 vCPUs (Intel Xeon)."]}}